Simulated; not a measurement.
{"formula": "La2CrO5", "space_group": "Pnma", "property": "Bader charges", "method": {"name": "r²SCAN+U (U = 1 eV on Cr), with Bader's analysis of the density", "program": "our DFT code", "known_error": "In our tests on over 100 crystals, our DFT code's and VASP's mean charges of an element differed by 0.01 e in the median, and by about 0.3 e at most, in perchlorates, where our DFT code's match a calculation with all the electrons."}, "notes": ["Sites are numbered by element in the order of the structure's list, and are given only where an element's atoms differ by 0.05 e or more.", "A Bader charge is not an oxidation state: in a salt it's usually smaller, and in an alloy it also counts how the atoms share the space.", "Our own script averages the atoms' charges, and gives any maximum of the density on a bond between two like atoms of a non-metal or metalloid to those atoms.", "The remaining notes are on the crystal's structure and ground state.", "In our tests on oxides, the gap in r²SCAN with a U missed measured ones by 0.5 eV on average, and was about as often too wide as too narrow.", "r²SCAN+U can choose the wrong magnetic order, or give one to a crystal that really has none."], "structure": {"cell": {"a": 10.919, "b": 4.013, "c": 11.043}, "sites": [["La", "4c", 0.0875, 0.25, 0.2135], ["La", "4c", 0.1382, 0.25, 0.5597], ["Cr", "4c", 0.1991, 0.25, 0.8676], ["O", "4c", 0.0475, 0.25, 0.8199], ["O", "4c", 0.2273, 0.25, 0.0285], ["O", "4c", 0.2654, 0.25, 0.3707], ["O", "4c", 0.2929, 0.25, 0.733], ["O", "4c", 0.4885, 0.25, 0.0998]], "relaxed_in": "r²SCAN+U (U = 1 eV on Cr)", "starting_structure": "a calculated one from the Alexandria database"}, "values": {"mean_charges_e": {"La": 2.17, "Cr": 2.0, "O": -1.27}, "charges_of_unlike_sites_e": {"O1": -1.19, "O2": -1.25, "O3": -1.28, "O4": -1.24, "O5": -1.38}, "mean_basin_volumes_Å3": {"La": 18.8, "Cr": 8.0, "O": 15.0}}, "ground_state": {"method": "r²SCAN+U", "program": "our DFT code", "energy_above_hull_meV_per_atom": 41, "magnetic_order": "antiferromagnetic"}, "run_times": {"this_property": ["Our DFT code, r²SCAN+U single point with Bader charges (32 atoms, 90 k-points, spin-polarised): 1.7 min on 16 vCPUs (AMD EPYC)."]}}